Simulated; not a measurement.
{"formula": "NbSbO4", "space_group": "Pna2_1", "property": "the electronic and static permittivities, Born charges and optical vibrations at Γ", "method": {"name": "the dielectric response, starting from the crystal as relaxed in PBE+D3", "program": "our DFT code", "run_in": "PBE+D3", "as_run": ["Our DFT code calculated the response to a field and the vibrations at Γ by perturbation theory in PBE+D3, for the relaxed crystal."], "by_quantity": ["birefringence: PBE+D3, of the electrons alone, at long wavelengths; in size", "refractive index: PBE+D3, of the electrons alone, at long wavelengths"], "in_general": "Perturbation theory gives the electronic permittivity and, except in most magnets, the Born charges. Where it can't take the ground state's functional, another stands in. Harmonic vibrations give the ions' part. Against measurements, r²SCAN's electronic permittivity was typically 5% off (HSE06's 2%), at worst 31% high or 66% low, and the top frequency 3%. Across 120 crystals, r²SCAN's static permittivity was typically 4% off below 20, and 21% above. Our DFT code gives the electrons' response and force constants. A repeat uses VASP. Our own scripts take slopes where runs give only forces or Berry phases, impose symmetry and sum rules, find the modes, and apply Gonze and Lee's formulas."}, "notes": ["Our DFT code calculated the response to a field and the vibrations at Γ by perturbation theory in PBE+D3, for the relaxed crystal."], "structure": {"cell": {"a": 5.586, "b": 4.934, "c": 11.858}, "sites": [["Nb", "4a", 0.1061, 0.0125, 0], ["Sb", "4a", 0.0356, 0.4565, 0.2526], ["O", "4a", 0.0741, 0.7013, 0.4359], ["O", "4a", 0.1382, 0.2175, 0.541], ["O", "4a", 0.1478, 0.8359, 0.8378], ["O", "4a", 0.1794, 0.1653, 0.1473]], "relaxed_in": "PBE+D3", "starting_structure": "a measured one from the Crystallography Open Database"}, "values": {"electronic_permittivity": 6.22, "static_permittivity": 66.1, "refractive_index": 2.494, "birefringence": 0.069, "lowest_optical_vibration_at_Γ_in_cm⁻¹": 47, "highest_vibration_at_Γ_without_the_longitudinal_shift_in_cm⁻¹": 874, "highest_vibration_at_Γ_with_the_longitudinal_shift_in_cm⁻¹": 882}, "notes_on_the_results": {"notes": ["Electronic permittivity ε∞, with the ions held: 6.19 along a, 6.07 along b and 6.41 along c, with a mean of 6.22. Well below the gap and above the vibrations, the mean gives a refractive index of 2.494, and the birefringence is 0.069.", "Born charges in e, as means over directions: Nb +7.52 (principal values +6.77, +7.57 and +8.22), Sb +4.37 (principal values +3.36, +4.25 and +5.50), O1 −3.16 (principal values −5.68, −2.66 and −1.14), O2 −3.01 (principal values −6.20, −1.54 and −1.30), O3 −2.67 (principal values −3.88, −3.10 and −1.03), O4 −3.05 (principal values −5.43, −2.70 and −1.02). For a shift and a field along c they are +7.13, +5.05, −2.85, −1.57, −3.27 and −4.49.", "Static permittivity, with the ions free and the cell held: 29.1 along a, 39.6 along b and 130 along c, with a mean of 66.1. Of the 59.9 that the ions add to the mean, 17.9 comes from the vibration at 47 cm⁻¹ (kinetic energy 63% Sb, 20% O and 16% Nb) and 16.0 from that at 99 cm⁻¹ (60% O and 33% Sb). The polar vibrations' mean frequency, weighted by what each adds and taken over inverse squares, is 75 cm⁻¹.", "Optical vibrations at Γ, without the longitudinal shift, run from 47 to 874 cm⁻¹, and number 69. The lowest one's kinetic energy is 63% Sb, 20% O and 16% Nb, and the highest one's 98% O. With the field that a long polar wave brings, the highest frequency in any direction is 882 cm⁻¹."]}, "run_times": {"this_calculation": ["Our DFT code, PBE+D3 DFPT Γ-point phonons, permittivity and Born charges with their ground state (24 atoms, 48 k-points, 256-point k-mesh for the field's response in a reduced basis): 12 min on 16 vCPUs (Intel Xeon)."]}}